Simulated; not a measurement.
{"formula": "OsP2", "space_group": "Pnnm", "property": "relaxed structure and ground state", "method": {"name": "r²SCAN-L", "program": "VASP 6.6.1", "in_general": "The crystal is relaxed with density functional theory in VASP, a plane-wave PAW code, using r²SCAN-L, a meta-GGA functional that takes the density's Laplacian in place of the orbitals' kinetic energy, with spin. DFT starts from a learned potential's guess (PET-MAD or PET-OMat) where that lies near the starting structure, and from the starting structure too where the guess goes far. A few collinear magnetic orders are tried wherever a moment survives, and the relaxation keeps the starting symmetry unless such an order lowers it. All this is at 0 K, for perfectly ordered crystals, without zero-point energy, spin–orbit coupling, a Hubbard U or long-range dispersion forces. VASP gives the energies, forces and stresses, and our own optimiser moves the atoms and the cell, with the stress corrected for the finite cutoff. With moments it converges badly in VASP at these settings. In our tests on 16 small magnets a tenth of its runs failed, and only four crystals had a result after four or more hours on 16 CPUs. Four elements that it doesn't take here converged in it to energies that seem too low by over 0.1 eV per atom, and a compound could do the same.", "caveats": ["In our tests this functional took one or more elements, which it isn't run on, to energies that seem too low by over 0.1 eV per atom. A compound could do the same."]}, "structure": {"cell": {"a": 5.115, "b": 5.929, "c": 2.96}, "sites": [["Os", "2a", 0, 0, 0], ["P", "4g", 0.1627, 0.3731, 0]], "relaxed_in": "r²SCAN-L", "starting_structure": "a measured one from the Crystallography Open Database", "before_relaxation": {"space_group": "Pnnm", "cell": {"a": 5.101, "b": 5.902, "c": 2.918}, "sites": [["Os", "2a", 0, 0, 0], ["P", "4g", 0.1634, 0.3723, 0]]}}, "values": {"volume_Å3_per_atom": 14.96, "density_g_per_cm3": 9.33, "formation_energy_eV_per_atom": -0.521, "band_gap_eV": 0.77, "least_direct_gap_eV": 0.98, "magnetic_order": "none"}, "measured": ["Measured at an unlisted temperature: a = 5.101 Å, b = 5.902 Å and c = 2.918 Å (Acta Chemica Scandinavica A 31, 253, 1977; COD 9009916). The relaxed volume is 2.2% larger. In the measured cell, the relaxed fractional coordinates put every atom within 0.01 Å of its measured place."], "notes_on_the_results": {"notes": ["Relaxed OsP₂: space group Pnnm, 6 atoms in the primitive cell, 14.96 Å³ per atom, 9.33 g/cm³", "Neighbours: Os has 6 P (2 at 2.36 and 4 at 2.39 Å) and 2 Os at 2.96 Å [OsP₆ octahedron, angles 76 to 104°]. P has 1 P at 2.24 Å and 3 Os (1 at 2.36 and 2 at 2.39 Å).", "Formation energy: −0.521 eV per atom, from hcp Os (space group P6_3/mmc) and black P (space group Cmce; measured enthalpies usually start from red P or else from white P, which lies higher).", "Magnetism: no moments survive from a start with parallel spins.", "Band gap (r²SCAN-L): 0.77 eV, indirect, from a point near k = (0, 0.37, 0.19) to a point near k = (0, 0, 0.14). The least direct gap is 0.98 eV, at Γ. Here k is in the reciprocal axes of the conventional cell."]}, "run_times": {"this_calculation": ["The learned potential PET-MAD, first guess at the structure, which DFT may not use (6 atoms): 11 s on 4 vCPUs (AMD EPYC).", "VASP, r²SCAN-L single point, 3 runs (6 atoms): from 70 s (224 k-points) to 94 s (60 k-points, spin-polarised, light settings) on 4 vCPUs, summing to 4.0 min.", "The learned potential PET-OMat, finite-difference Hessian to precondition DFT's relaxation (6 atoms): 10 s on 4 vCPUs (AMD EPYC).", "VASP, r²SCAN-L relaxation (6 atoms, 108 k-points, 4 steps): 2.1 min on 4 vCPUs (Intel Xeon).", "VASP, r²SCAN-L single point with band energies (6 atoms, 224 k-points, bands at 285 k-points): 3.6 min on 16 vCPUs (AMD EPYC).", "Together these used 83 vCPU-minutes."]}}